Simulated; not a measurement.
{"material": "amorphous In₄₁Si₂₄Ga₂₂Sn₁₃ oxide", "nominal_atomic_percent": {"Ga": 8.19, "In": 15.27, "O": 62.76, "Si": 8.94, "Sn": 4.84}, "how_its_cells_were_made": "The learned potential PET-MAD-S 1.6 cooled 6 melts of about 102 atoms (starting temperature 3500 to 4300 K) at 77 to 95 K/ps, with its pressure corrected to DFT's, to 45% of their starting temperature, and then to 300 K in a few ps. VASP, in r²SCAN+rVV10 without spin, then relaxed each glass's atoms and volume at 0 K. Springs kept the hot anions from pairing. So fast a quench leaves more disorder than a real glass has, and the composition may really crystallise or unmix.", "cell": "Number 1 of 6. One cell's values scatter about the glass's.", "atoms_in_the_cell": {"Ga": 8, "In": 16, "O": 64, "Si": 9, "Sn": 5}, "structure": {"method": "A learned potential's quench, last relaxed in r²SCAN+rVV10 by our DFT code.", "cubic_cell_side_angstrom": 10.917, "positions_angstrom": {"Ga": [[7.62, 9.03, 0.75], [4.12, 7.41, 4.83], [4.34, 5.73, 7.76], [7.7, 1.56, 5.32], [9.94, 10.7, 1.14], [7.82, 0.41, 8.5], [1.73, 9.99, 2.45], [4.4, 4.27, 10.35]], "In": [[1.99, 1.53, 0.32], [5.58, 2.5, 7.54], [10.6, 7.66, 10.57], [9.73, 10.34, 4.32], [0.94, 8.78, 7.75], [7.88, 7.36, 5.86], [5.86, 10.06, 5.91], [2.74, 6.68, 2.1], [4.1, 1.2, 3.5], [6.16, 3.56, 2.53], [0.52, 5.38, 7.73], [3.29, 4.22, 5.0], [8.96, 6.51, 2.85], [2.6, 10.68, 5.72], [10.27, 4.43, 0.19], [7.43, 2.78, 10.83]], "O": [[1.15, 1.1, 9.33], [0.47, 7.08, 6.57], [7.74, 9.83, 9.54], [2.22, 0.3, 3.75], [3.03, 3.0, 10.08], [2.63, 5.56, 8.47], [8.38, 5.53, 5.09], [2.12, 4.75, 3.14], [7.12, 2.0, 3.64], [1.16, 4.35, 5.5], [2.66, 9.94, 7.71], [7.58, 10.7, 4.33], [0.49, 2.81, 1.15], [4.46, 3.23, 3.62], [9.78, 6.49, 8.82], [1.44, 7.55, 9.33], [0.56, 9.63, 5.77], [5.83, 4.04, 0.54], [9.55, 1.33, 5.32], [10.69, 9.7, 9.17], [4.91, 7.35, 8.26], [9.47, 8.93, 0.74], [0.23, 9.17, 3.15], [3.48, 10.31, 10.2], [3.98, 1.21, 8.31], [2.34, 7.38, 4.12], [3.47, 5.78, 10.91], [4.62, 6.68, 2.94], [3.72, 3.36, 6.84], [10.05, 0.97, 2.67], [7.68, 5.57, 7.54], [1.37, 6.83, 0.66], [6.2, 7.5, 4.59], [4.19, 5.88, 5.87], [4.09, 9.11, 5.41], [6.92, 1.89, 9.11], [9.61, 6.19, 0.97], [5.54, 10.61, 2.76], [4.55, 0.82, 5.5], [9.3, 8.13, 4.52], [9.65, 0.86, 10.56], [7.41, 6.97, 9.81], [1.57, 1.47, 6.52], [8.05, 10.55, 1.81], [3.62, 0.99, 1.45], [5.85, 8.96, 0.14], [7.09, 3.3, 6.11], [0.65, 3.34, 8.09], [10.58, 3.47, 3.54], [3.16, 8.94, 1.91], [7.25, 7.8, 2.2], [6.52, 1.59, 1.4], [9.69, 0.96, 8.04], [8.93, 3.21, 1.48], [7.24, 8.82, 7.03], [10.83, 6.06, 3.75], [9.58, 3.93, 6.76], [8.53, 4.39, 9.82], [0.84, 5.05, 9.94], [0.91, 10.72, 0.98], [6.99, 5.44, 2.91], [6.98, 0.76, 6.83], [5.26, 4.36, 8.69], [5.29, 10.04, 8.19]], "Si": [[10.23, 2.53, 2.25], [10.6, 0.39, 9.32], [6.22, 6.88, 3.06], [0.71, 4.65, 3.96], [8.16, 4.52, 6.33], [8.3, 5.84, 9.08], [7.0, 0.55, 2.69], [2.07, 6.16, 10.07], [3.83, 10.53, 8.66]], "Sn": [[4.48, 10.12, 1.0], [2.44, 2.5, 8.17], [6.35, 8.46, 8.92], [10.66, 2.24, 6.68], [0.48, 7.82, 4.7]]}}, "density": {"method": "The volume that VASP's r²SCAN+rVV10 gave after the learned potential's quench.", "known_error": "It was 4% from the measured density (root mean square) in 45 oxide glasses and dense films.", "g_per_cm3": 5.44}, "thermal_conductivity": {"method": "Calculated by the harmonic theory of Allen and Feldman, in r²SCAN+rVV10 without spin, by our plane-wave PAW DFT code. That relaxed the cell's atoms again at its volume, to 0.003 eV/Å, and found its force constants by perturbation theory, at 500 eV and Γ. They were interpolated to 4×4×4 wavevectors, with the long-ranged forces of the Born charges. A mode's diffusivity sums its couplings to the others by the heat flux, and we gave that sum's delta function a Gaussian's standard deviation of 1.1 meV, which is four spacings of the lower half of the modes. The modes have Bose–Einstein statistics, and the structure is frozen at every temperature. Anharmonicity, the long free paths of sound waves, any electrons' heat and a film's interfaces are left out.", "known_error": "It usually reads low, and it failed its check on films. For about 55 bulk oxide glasses at room temperature, it gave a median 0.8 of the measured value, and 0.65 to 1.1 for eight in ten. About a quarter of those were measured as diffusivities, which we multiplied by our own heat capacities. For 19 oxide and nitride films the median was 0.8 too, but that range was 0.5 to 1.6, and it predicted the changes between one laboratory's films no better than assuming none. In–Zn and In–Ga–Zn oxides read 0.45 to 0.75, and no oxide of Hf or Zr could be checked. Other temperatures are nearly unchecked, and the cold values can be much lower still, as Si₃N₄'s was at 100 K.", "cautions": ["Some of these results are doubtful; see the notes after them."], "at_300_k_w_per_m_k": 0.688, "along_x_y_and_z_at_300_k_w_per_m_k": [0.685, 0.671, 0.709], "by_temperature_w_per_m_k": {"100 K": 0.404, "150 K": 0.522, "200 K": 0.599, "250 K": 0.651, "300 K": 0.688, "400 K": 0.736, "500 K": 0.763, "600 K": 0.779}, "notes_on_the_results": {"cautions": ["In this cell, some interpolated modes away from Γ are imaginary, and are left out."]}}, "dielectric_response": {"method": "Perturbation theory in r²SCAN+rVV10 by our DFT code, on a shifted 2×2×2 mesh, with the ions' part from the harmonic modes at Γ. One soft mode can dominate that part in a cell.", "known_error": "These weren't themselves checked against measurements. In 356 oxide cells both constants were a median 2% above those of a method in VASP, whose static constant erred by about 25% against measured oxides. That one was 1.6 to 1.8 times too high for five of nine films with much La or Zr, and only 0.4 to 0.6 of the four highest measured constants, those of Nb₂O₅, SrTa₂O₆, LaLuO₃ and a bismuth borate.", "electronic_dielectric_constant": 3.6, "static_dielectric_constant": 12.3, "mean_born_charges_e": {"Ga": 2.99, "In": 3.27, "O": -1.97, "Si": 3.32, "Sn": 3.94}}, "run_times": ["r²SCAN+rVV10 relaxation, perturbation theory with a field and Allen–Feldman sums in our DFT code (102 atoms): 571 s on 16 vCPUs (AMD EPYC)."]}